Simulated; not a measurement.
{"reaction": "ZnHCl → ZnH + Cl", "what": "Loss of Cl from chlorohydridozinc as a radical, in the gas", "about": "Each species is calculated as one uncharged molecule in vacuum, in its lowest form found, whatever its form in a real solid, liquid or vapour. Molecules are chosen to fill series, and some have never been made.", "series": ["Loss of Cl from MHCl as a radical, in the gas", "Loss of X from ZnHX as a radical, in the gas", "Loss of Cl from ZnClZ as a radical, in the gas"], "method": {"program": "Our DFT code, in Gaussian basis sets, with all electrons and scalar relativity (X2C).", "structures": "Shapes, conformers and spins were searched with the learned potential OrbMol-v2. The lowest few of each spin were then relaxed in PBE0-D3(BJ), which also gave the harmonic vibrations. That used x2c-TZVPPall on C and H, and the energies' basis on other atoms.", "energies": "Single points on those structures, each with a search for lower electronic states, in x2c-TZVPPall (quadruple zeta from K on) with added diffuse functions, and with no counterpoise correction. Open shells are unrestricted, and so is a singlet where that lowers it. Each species has the spin that is lowest in ωB97M-V, which is the main method. ωB97M(2) is a double hybrid.", "CCSD(T)": "On restricted Hartree–Fock orbitals, in x2c-TZVPPall, plus MP2's change on going to x2c-QZVPPall with added diffuse functions. Hf to Hg instead have cc-pwCVTZ-PP and cc-pwCVQZ-PP, with core potentials. The valence is correlated, with any shells just under it, and the rest is frozen. It isn't extrapolated to a complete basis.", "ωB97M-V in PySCF": "A repeat in a second code, PySCF, on the same structures, in def2-TZVPPD, which has core potentials beyond Kr and otherwise no relativity.", "thermal_terms": "An ideal gas at 1 bar, of rigid rotors with PBE0-D3(BJ)'s unscaled harmonic vibrations. The entropy of modes under about 100 cm⁻¹ is damped by Grimme's formula. Only one conformer counts, so entropies and free energies of floppy molecules are rough. All the methods share these terms, and the spin–orbit shift.", "charges_and_bond_orders": "Intrinsic charges and spin populations come from our DFT code's own form of intrinsic atomic orbitals, and bond orders are Wiberg–Mayer indices in similar orbitals.", "spin_orbit_coupling": "Only degenerate radicals' first-order lowering is counted, from their PBE0 orbitals, or for a free atom from our DFT code's built-in PBE atom."}, "check_against_measurements": "On 36 measured main-group bond enthalpies (nearly all to H, halogens or alkyls, and none of them to Ga or In), ωB97M-V is off by a mean of 10 kJ/mol (3.1%), and passes the marks that were set beforehand. Its changes between like molecules are 18% off, and 40 of the 40 clear ones have the right sign. The other methods' mean errors are PBE0-D3(BJ) 4.7% on 39, r²SCAN-D4 5.4% on 39, ωB97M(2) 3.3%, CCSD(T) 3.3% on 38. Cases that the two ωB97M functionals were probably fitted to don't count for those.", "check_of_the_search": "Of 139 random reactions that were searched again, with 2.5 times the effort and other random starts, 0 of 263 species and 2 of 32 saddles came out over 4 kJ/mol lower. The largest fall in a barrier was 41 kJ/mol (13%). The reaction enthalpies moved by a mean of 0.1 kJ/mol (0.04%). That leaves out 1 whose repeat hadn't ended.", "products_less_reactants": {"enthalpy_at_298_K_kJ_per_mol": {"ωB97M-V": 456.2, "PBE0-D3(BJ)": 446.9, "r²SCAN-D4": 452.1, "ωB97M(2)": 454.2, "CCSD(T)": 457.1, "ωB97M-V in PySCF": 453.5}, "agreement": "The 6 values agree on its sign. They span 10 kJ/mol, or 2% of ωB97M-V's.", "its_parts_kJ_per_mol": {"ωB97M-V electronic energy": 466.5, "spin–orbit shift": -3.7, "PBE0-D3(BJ) zero-point energy": -10.8, "heating to 298 K": 4.2}, "PBE0-D3(BJ)_entropy_at_298_K_J_per_mol_K": 125, "ωB97M-V_Gibbs_energy_at_1_bar_kJ_per_mol": {"298 K": 419, "500 K": 394, "700 K": 368}, "D3(BJ)_dispersion's_part_of_PBE0's_value_kJ_per_mol": 2.6}, "the_broken_bond_in_PBE0-D3(BJ)": {"ligand": "Cl", "distances_Å": {"Zn–Cl": 2.084}, "bond_order": 0.4, "relaxed_force_constant_N_per_m": 253, "ligand's_intrinsic_charge_e": -0.72, "ligand's_Bader_charge_e": -0.6, "electronic_energy_to_part_the_unrelaxed_fragments_kJ_per_mol": 461, "their_relaxation_afterwards_kJ_per_mol": {"the rest": -5, "the ligand": 0}}, "ceilings_on_the_rate": {"method": "A rough ceiling, as no path was searched: the equilibrium constant, times the rate at which the two products would rejoin if every collision of hard spheres 5 Å across did so, and at most kT/h. A barrier to rejoining, a change of spin or the need to line up makes the real rate lower, perhaps by powers of ten. It's the forward rate alone, in the high-pressure limit, so a small molecule at a reactor's pressure can be far slower, and a surface far faster. The rates aren't checked against measurements, and an error of 10 kJ/mol changes one 8-fold at 300 °C. The methods share their entropies, whose error can be tenfold too, and isn't in the spread.", "200 °C": {"log10_of_the_rate_per_s": {"ωB97M-V": -33.9, "PBE0-D3(BJ)": -32.9, "r²SCAN-D4": -33.5, "ωB97M(2)": -33.7, "CCSD(T)": -34.0}, "spread_across_methods_in_powers_of_ten": 1.1, "in_ωB97M-V": {"set_by": "the products' parting", "ΔH_kJ_per_mol": 457, "log10_of_the_prefactor_of_exp(−ΔH/RT)_per_s": 16.5}}, "300 °C": {"log10_of_the_rate_per_s": {"ωB97M-V": -25.2, "PBE0-D3(BJ)": -24.3, "r²SCAN-D4": -24.8, "ωB97M(2)": -25.0, "CCSD(T)": -25.3}, "spread_across_methods_in_powers_of_ten": 0.9, "in_ωB97M-V": {"set_by": "the products' parting", "ΔH_kJ_per_mol": 457, "log10_of_the_prefactor_of_exp(−ΔH/RT)_per_s": 16.5}}, "400 °C": {"log10_of_the_rate_per_s": {"ωB97M-V": -19.0, "PBE0-D3(BJ)": -18.3, "r²SCAN-D4": -18.7, "ωB97M(2)": -18.9, "CCSD(T)": -19.1}, "spread_across_methods_in_powers_of_ten": 0.8, "in_ωB97M-V": {"set_by": "the products' parting", "ΔH_kJ_per_mol": 457, "log10_of_the_prefactor_of_exp(−ΔH/RT)_per_s": 16.4}}}, "species": [{"species": "ZnHCl", "name": "chlorohydridozinc", "formula": "HClZn", "spin": "singlet", "starts_relaxed": {"by the learned potential": 8, "by DFT, until clearly higher": 3}, "in_PBE0-D3(BJ)": {"bonds_to_the_centre": [{"ligand": "H", "count": 1, "distances_Å": {"Zn–H": 1.502}, "bond_order": 0.66, "relaxed_force_constant_N_per_m": 242, "ligand's_intrinsic_charge_e": -0.43}, {"ligand": "Cl", "count": 1, "distances_Å": {"Zn–Cl": 2.084}, "bond_order": 0.4, "relaxed_force_constant_N_per_m": 253, "ligand's_intrinsic_charge_e": -0.72}], "angles_degrees": {"Cl–Zn–H": [180]}, "centre's_charge_e": {"intrinsic": 1.16, "Bader": 0.89}, "dipole_moment_D": 1.76, "highest_filled_level_eV": -8.93, "orbital_gap_eV": 8.27, "zero_point_energy_kJ_per_mol": 20.2, "entropy_at_298_K_J_per_mol_K": 244, "strongest_harmonic_infrared_bands_[cm⁻¹,km/mol]": [[431, 35], [457, 128], [2034, 70]], "atoms_Å": "Zn 0.000 0.000 0.000; H 1.409 -0.118 0.508; Cl -1.954 0.163 -0.706"}}, {"species": "ZnH", "name": "zinc monohydride", "formula": "HZn", "spin": "doublet", "⟨S²⟩_in_ωB97M-V": 0.756, "starts_relaxed": {"by the learned potential": 8, "by DFT, until clearly higher": 1}, "in_PBE0-D3(BJ)": {"bonds_to_the_centre": [{"ligand": "H", "count": 1, "distances_Å": {"Zn–H": 1.599}, "bond_order": 0.59, "relaxed_force_constant_N_per_m": 145, "ligand's_intrinsic_charge_e": -0.54}], "centre's_charge_e": {"intrinsic": 0.54, "Bader": 0.32}, "centre's_intrinsic_spin_population": 0.54, "dipole_moment_D": 0.49, "highest_filled_level_eV": -5.47, "orbital_gap_eV": 3.16, "zero_point_energy_kJ_per_mol": 9.4, "entropy_at_298_K_J_per_mol_K": 204, "strongest_harmonic_infrared_bands_[cm⁻¹,km/mol]": [[1575, 178]], "atoms_Å": "Zn 0.000 0.000 0.000; H -1.233 0.413 0.929"}}, {"species": "Cl", "name": "chlorine atom", "formula": "Cl", "smiles": "[Cl]", "spin": "doublet", "⟨S²⟩_in_ωB97M-V": 0.752}], "run_times": ["search over shapes, conformers and spins, with the learned potential OrbMol-v2, 2 runs (2 to 3 atoms): 12 to 16 s each on 4 vCPUs (AMD EPYC).", "PBE0-D3(BJ) relaxations and vibrations, in our DFT code, 3 runs (1 to 3 atoms): 5 to 54 s each on 4 vCPUs (AMD EPYC, Intel Xeon).", "single points in four functionals, with PBE0's charges and bond orders, in our DFT code, 3 runs (1 to 3 atoms): 7 to 26 s each on 4 vCPUs (AMD EPYC, Intel Xeon).", "CCSD(T) in a triple-zeta basis, and MP2 in a quadruple-zeta one, in our DFT code, 3 runs (1 to 3 atoms): 4 to 11 s each on 4 vCPUs (AMD EPYC).", "PBE0-D3(BJ) single points of the two unrelaxed fragments, in our DFT code (2 atoms): 5 s on 4 vCPUs (AMD EPYC)."]}